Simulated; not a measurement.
{"formula": "CoRh4Al5", "space_group": "P4/mmm", "property": "magnetocrystalline anisotropy and orbital moments", "method": {"name": "r²SCAN with spin–orbit coupling, in the projected form, by second variation, summed by tetrahedra", "program": "dft", "known_error": "On 20 ferromagnetic metals in our tests, given their measured structures and orders, it had the measured easy direction for 16 and the anisotropy constant within a factor of two for 10, but another order can reverse its sign. r²SCAN has no unique form for spins that can tilt. On 60 random magnets with small cells, in the DFT code but with smearing, older PAW data and coarser k-meshes, the spin–orbit part in its multicollinear form, which we trust less, differed from the projected form's by a median of 21%, and had the other sign for 6. In the projected form, second variation came within 10% of self-consistent runs for 56 of the 58 of those that had both."}, "notes": ["The anisotropy is for 0 K, and includes the dipolar energy. We haven't tested the orbital moments against measurements.", "An element's sites are numbered as they come in the structure.", "The remaining notes are on the crystal's structure and ground state.", "r²SCAN puts the magnetic metals Cr, Fe and Co too low in energy beside many of their compounds, so one that has been made can seem unstable, most of all where that element is among its competing phases.", "r²SCAN can give a metal moments that are too large, or that the real one lacks, and can choose the wrong order."], "caution": "The crystal's structure or ground state is in some doubt; see the notes after the results.", "values": {"anisotropy_constant_MJ_per_m3": -0.012, "anisotropy_energy_meV_per_magnetic_atom": -0.0098, "easy_plane_at_right_angles_to": "c", "direction_is_clear_of_the_k_point_error": false, "orbital_moments_μB": {"spins along c": {"Co": 0.022, "Rh1": 0.002}, "spins along a": {"Co": 0.024, "Rh1": 0.003}}}, "structure": {"cell": {"a": 2.959, "c": 14.687}, "sites": [["Co", "1a", 0, 0, 0], ["Rh", "2g", 0, 0, 0.1951], ["Rh", "2g", 0, 0, 0.3984], ["Al", "1d", 0.5, 0.5, 0.5], ["Al", "2h", 0.5, 0.5, 0.0915], ["Al", "2h", 0.5, 0.5, 0.2956]], "relaxed_in": "r²SCAN", "starting_structure": "a calculated one from the Alexandria database"}, "ground_state": {"method": "r²SCAN", "program": "dft", "energy_above_hull_meV_per_atom": 2, "magnetic_order": "ferromagnetic", "kind_of_order_is_decided_in_this_method": false}, "notes_on_the_results": {"notes": ["Spin–orbit coupling is added to the collinear state by second variation. In r²SCAN the spin moments within atomic spheres are Co 0.75 μB.", "The spins come out lying in the plane at right angles to c. Along c they cost 0.0098 meV per magnetic atom more, so K = −0.0122 MJ/m³, to within about 0.0105 from the k-points and how they are summed. K is too near its error, so which direction is easier isn't settled.", "In meV per magnetic atom, the energy along a less that along c is made of −0.0024 from spin–orbit coupling in second variation with smearing, −0.0033 from removing the smearing and −0.0041 from the dipolar fields between the atoms (without a sample's shape). Half the change in each element's spin–orbit energy is Co +0.0021, Rh −0.0032, Al +0.0008. That splits what two elements cause together equally between them, and would add up to the first part if second order were exact. Here the shares add up to −0.0003, which is far from it, so they are at best a rough guide to which element causes the anisotropy.", "Orbital moments are means over a site's atoms, projected on orthogonalised (Löwdin) atomic orbitals, in second variation, and positive where parallel to the atom's spin.", "The dipolar part is summed over the spin density of the run without spin–orbit coupling. It leaves out each atom's field on itself, taking an atom to be all the points that lie nearest to it. With touching spheres as the atoms, it would be −0.0037 meV per magnetic atom, in place of −0.0041.", "In its projected form, r²SCAN sees the spin density only along the direction that is being tested, so a tilt of the spins away from that direction has no exchange field.", "By the DFT code's own check, second variation's spin–orbit part may be off even in sign, through terms of higher order in the coupling or too coarse a k-mesh.", "The finest k-mesh has 4,056 points. The directions' energies are summed on it by tetrahedra, which have no smearing but converge more slowly with the k-mesh. The density, the spin and orbital moments and the elements' shares have a Gaussian smearing of 0.1 eV. The PAW data and the cutoff, of 561 eV, are the defaults of the DFT code.", "The remaining notes are on the crystal's structure and ground state.", "The magnetic order is undecided, since the lowest states are too close to rank with confidence."]}, "run_times": {"this_property": ["r²SCAN single point (10 atoms, 507 k-points, spin-polarised): 24 s on 4 vCPUs (Intel Xeon).", "NumPy and SciPy, dipolar sum over the spin density: 7 s on 4 vCPUs (Intel Xeon).", "r²SCAN single point with force-theorem magnetic anisotropy, continued from the converged state (10 atoms, 507 k-points, 4,056-point k-mesh for the non-self-consistent bands, spin-polarised): 4.4 min on 4 vCPUs (Intel Xeon).", "Together these used 20 vCPU-minutes."]}}